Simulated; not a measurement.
{"formula": "MnPt12Ga3", "space_group": "P4/mmm", "property": "electric field gradients and quadrupole couplings", "method": {"name": "r²SCAN", "program": "dft", "known_error": "These runs use the DFT code's usual PAW data, as the ground state did."}, "notes": ["The gradients are for atoms at rest. Vzz is the tensor's principal value of largest size. A coupling is the size of eQVzz/h, for the isotope's tabulated quadrupole moment Q (Stone, IAEA, INDC(NDS)-0833, 2021). A site's number counts its element's sites in the structure's order.", "Spin–orbit coupling is left out, which can move the gradients at and beside Pt. In our tests it moved some heavy elements' by next to nothing, and Bi's in Bi₂Se₃ by over half.", "The gradients are those of the magnetic state, whose order, uneven filling of the orbitals or slight distortion can give a site a gradient or an asymmetry that the structure's symmetry forbids. Where it makes a site's atoms differ, the largest is given. An NQR line leaves out the hyperfine field of that order, which would split it.", "The remaining notes are on the crystal's structure and ground state.", "r²SCAN can give a metal moments that are too large, or that the real one lacks, and can choose the wrong order."], "caution": "Some of these results are doubtful; see the notes after them.", "values": {"sites": {"Mn": {"Vzz_1e21_V_per_m2": -0.09, "asymmetry": 0.0, "isotope": "55Mn", "quadrupole_coupling_size_MHz": 0.718, "highest_NQR_line_MHz": 0.215}, "Pt1": {"Vzz_1e21_V_per_m2": -5.89, "asymmetry": 0.0, "Vzz_axis": "along c"}, "Pt2": {"Vzz_1e21_V_per_m2": -13.1, "asymmetry": 0.0, "Vzz_axis": "along c"}, "Pt3": {"Vzz_1e21_V_per_m2": -12.0, "asymmetry": 0.0, "Vzz_axis": "along c"}, "Pt4": {"Vzz_1e21_V_per_m2": -8.55, "asymmetry": 0.07, "Vzz_axis": "at right angles to c"}, "Pt5": {"Vzz_1e21_V_per_m2": -14.0, "asymmetry": 0.06, "Vzz_axis": "at right angles to c"}, "Ga1": {"Vzz_1e21_V_per_m2": 0.09, "asymmetry": 0.0, "isotope": "69Ga", "quadrupole_coupling_size_MHz": 0.367, "highest_NQR_line_MHz": 0.183}, "Ga2": {"Vzz_1e21_V_per_m2": -0.11, "asymmetry": 0.0, "isotope": "69Ga", "quadrupole_coupling_size_MHz": 0.447, "highest_NQR_line_MHz": 0.224}}}, "structure": {"cell": {"a": 3.912, "c": 15.621}, "sites": [["Mn", "1a", 0, 0, 0], ["Pt", "1c", 0.5, 0.5, 0], ["Pt", "1d", 0.5, 0.5, 0.5], ["Pt", "2h", 0.5, 0.5, 0.2504], ["Pt", "4i", 0, 0.5, 0.1253], ["Pt", "4i", 0, 0.5, 0.375], ["Ga", "1b", 0, 0, 0.5], ["Ga", "2g", 0, 0, 0.2505]], "relaxed_in": "r²SCAN", "starting_structure": "a calculated one from the Alexandria database"}, "ground_state": {"method": "r²SCAN", "program": "dft", "energy_above_hull_meV_per_atom": 22, "magnetic_order": "antiferromagnetic", "kind_of_order_is_decided_in_this_method": false}, "notes_on_the_results": {"notes": ["By Löwdin's projections in the DFT code, Pt2's d orbitals hold 8.95 electrons, and dxy + dx²−y² − (dxz + dyz)/2 − dz² is +0.06, with z along the axis of Vzz; Pt3's d orbitals hold 8.96 electrons, and dxy + dx²−y² − (dxz + dyz)/2 − dz² is +0.06, with z along the axis of Vzz; Pt5's d orbitals hold 8.95 electrons, and dxy + dx²−y² − (dxz + dyz)/2 − dz² is +0.05, with z along the axis of Vzz. These counts move charge from anions to cations, so they compare only between sites with like neighbours, and to about 0.03 electron. A positive imbalance makes Vzz more positive, but uneven p orbitals, which aren't counted, often outweigh it.", "The gradient at Pt1, Pt2, Pt3, Pt4 and Pt5 is what is left of large parts that cancel.", "At Mn, Ga1 and Ga2, a coarser mesh of k-points may change the gradient by up to a quarter, or by 0.04 × 10²¹ V/m² where it is small.", "We haven't compared a gradient at Pt1, Pt2, Pt3, Pt4 and Pt5 with measurement, so the known error doesn't cover it.", "The remaining notes are on the crystal's structure and ground state.", "The magnetic order is undecided, since the lowest states are too close to rank with confidence."]}, "run_times": {"this_property": ["r²SCAN single point with electric field gradients (32 atoms, 200 k-points, spin-polarised): 5.3 min on 16 vCPUs (Intel Xeon).", "r²SCAN single point with electric field gradients on a coarser k-mesh as a check (32 atoms, 128 k-points, spin-polarised): 77 s on 16 vCPUs (Intel Xeon).", "r²SCAN single point (32 atoms, 576 k-points, spin-polarised): 7.8 min on 16 vCPUs (AMD EPYC).", "Together these used 3.9 vCPU-hours."]}}